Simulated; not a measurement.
{"material": "amorphous SiO₂/largely crystalline HfO₂ with an oxide layer of 50% Dy and 50% Nb", "family": "dipole layers between amorphous silica and largely crystalline hafnia", "design": {"dopant": "Dy", "codopant": "Nb", "share": 50}, "added_cations_1e14_per_cm2": {"Dy": 3.63, "Nb": 3.63}, "method": "Learned potentials made this structure. NEP89 quenched the two films, and PET-MAD relaxed them, and then, with every mass set to 25 u, melted the middle of the stack at 5000 K, held it at 3200 K for 4.5 ps, cooled it to 1400 K in 9 ps and then to 100 K, and relaxed it. r²SCAN in our DFT code at 500 eV (PAW, Γ point, dipole correction) then relaxed it for up to 12 steps, towards 0.12 eV/Å. Atoms tagged 0 stayed where the potentials put them, and those tagged 2 moved as one body. The undoped stacks' and crystalline oxides' values were calculated beforehand in our DFT code, with the same PAW files. A threshold shift is the vacuum step of a blank, which is the same stack with a layer of HfO₂, less this stack's. The learned potential is poor for open 4f shells, so it melted Y in place of Dy, and only the DFT relaxation tells the two apart. There Dy is trivalent, with its 4f electrons held in the core, so their levels are left out of the gap.", "check_against_measurements": "This method missed its check: for six elements, differences between mean shifts were 0.32 V off, where 0.25 was allowed and predicting no change gives 0.44. That supports a large change's direction, and not its size. The other quantities are unchecked. Measured with Dy alone, in other stacks: about −0.25 V from a 1 nm cap, of which an unknown share reached the interface (Van Elshocht et al., Journal of Vacuum Science and Technology B 27, 209, 2009). No measured shift was compared for Nb.", "limits": "There is no silicon channel, gate metal or fixed charge, and the layer was put at the interface by hand. The potentials have no explicit long-range electrostatics. PET-MAD's energies favour large dipoles more than r²SCAN's do, so it probably exaggerates differences between layers. The slab's free faces can set its gap. The melt's height is fixed by an assumed volume for each oxide, which the added thickness mostly repeats.", "note": "This is one small glass. Its step scatters from glass to glass by 0.6 to 1.2 V, depending on the layer, so only the mean of many is a prediction. A state's shares are as our DFT code divides it among the atoms, and another division would give other shares.", "caution": "Some of these results are doubtful; see the notes after them.", "zero_of_the_shifts": "The blank only adds HfO₂ to HfO₂, which should shift nothing, yet its vacuum step lies 0.26 ± 0.05 V from that of the stack with no layer, for an unknown cause. So the zero of these shifts is unsure by about that much, and those from the blank were mostly more negative than the measured ones.", "threshold_shift_of_all_cells_V": {"mean": -0.308, "standard_error": 0.074, "cells": 126, "mean_from_the_stack_with_no_layer": -0.041}, "r2SCAN": {"vacuum_step_hafnia_less_silica_eV": -0.693, "slab_gap_eV": 3.065, "highest_filled_state_shares": {"O": 0.95, "Si": 0.0, "Hf": 0.05, "Nb": 0.0, "Dy": 0.0}, "lowest_empty_state_shares": {"O": 0.33, "Si": 0.01, "Hf": 0.03, "Nb": 0.62, "Dy": 0.02}, "threshold_shift_V": -1.136, "largest_force_left_eV_per_angstrom": 0.817, "dopants": {"Dy": {"effective_coordination_number": 5.56, "oxygen_bond_angstrom": 2.298, "share_of_its_oxygens_on_Si": 0.32, "share_of_its_oxygens_on_Hf": 0.53}, "Nb": {"effective_coordination_number": 4.63, "oxygen_bond_angstrom": 1.908, "share_of_its_oxygens_on_Si": 0.39, "share_of_its_oxygens_on_Hf": 0.39}}, "Si_O_Si_bridges": 42, "oxygens_on_one_Si": 12, "O_O_bonds": 0}, "structure_from_the_learned_potentials": {"cell_angstrom": [10.5, 10.5, 29.0], "elements": "O O Si O O Si O O O O Si Si O Si O O Si Si Si O Si O O O Si Si O O O O Si Si O O O O Si O O O O O Si O Si Si O Si O O O O Si O O O O O O O O Si O Si Si Si O O Si O O O O O Hf O O O O O O Hf Hf Hf Hf O Hf Hf O O O O O O O Hf O Hf O O O O O O Hf O Hf Hf O O Hf O Hf O O O O O Hf Hf Hf O O Hf O O O Hf O O O Hf Hf O O Hf O O O O Hf Hf O O Nb O O O O O Dy O Dy Nb O O O O Nb Dy Dy O O Nb O O O O", "tags": "100111001101111001110010100101000110100000010100001100010110011111110101211221212111122111112222212112211222112221221111111122221112212212112222111111111111111111111111", "positions_angstrom": [[10.432, 5.6, 10.716], [4.109, 6.675, 7.234], [1.584, 4.051, 7.757], [8.648, 10.461, 12.397], [6.941, 6.253, 10.911], [1.07, 4.435, 10.692], [2.352, 7.379, 5.481], [8.678, 5.124, 7.374], [1.694, 1.217, 9.085], [8.712, 3.448, 9.449], [1.629, 8.667, 6.202], [7.633, 6.989, 12.165], [8.062, 9.31, 17.978], [1.971, 8.266, 9.387], [2.598, 1.831, 13.25], [1.655, 8.47, 7.828], [7.398, 9.168, 8.29], [4.381, 8.172, 16.226], [8.404, 0.202, 10.798], [5.748, 8.995, 15.982], [3.836, 0.393, 6.059], [2.869, 3.189, 7.289], [2.169, 4.884, 11.85], [0.127, 3.354, 7.593], [3.201, 6.196, 11.439], [7.943, 5.652, 6.01], [7.91, 9.407, 5.19], [0.479, 8.257, 10.041], [6.96, 10.434, 7.37], [2.656, 6.974, 10.107], [5.672, 6.67, 7.654], [6.789, 10.482, 5.75], [5.194, 10.15, 5.509], [3.031, 9.464, 9.599], [0.909, 7.298, 12.415], [5.534, 3.272, 6.416], [10.44, 7.203, 11.153], [0.074, 8.82, 5.714], [6.182, 8.06, 8.35], [6.534, 6.389, 6.323], [7.602, 4.289, 5.138], [2.514, 9.981, 5.807], [3.943, 3.288, 6.06], [3.643, 1.057, 10.734], [9.007, 8.393, 5.916], [2.826, 0.617, 12.159], [3.984, 0.674, 7.665], [2.973, 6.073, 6.228], [8.116, 2.613, 7.041], [3.692, 1.853, 5.305], [9.738, 0.758, 10.023], [1.851, 4.397, 9.305], [9.042, 3.619, 7.889], [3.614, 4.779, 5.406], [7.008, 1.477, 5.105], [4.484, 5.408, 10.916], [8.846, 6.849, 5.363], [0.557, 2.916, 10.916], [1.752, 8.482, 19.135], [8.65, 8.45, 7.515], [5.913, 5.393, 8.622], [3.195, 0.526, 9.186], [7.351, 1.439, 10.684], [7.722, 2.996, 10.647], [0.672, 1.386, 10.343], [5.905, 5.236, 10.235], [8.962, 7.657, 11.529], [6.307, 3.717, 10.537], [7.038, 2.917, 5.875], [7.774, 9.562, 9.816], [1.665, 5.462, 6.979], [1.198, 0.522, 11.635], [0.563, 6.029, 23.889], [4.042, 8.609, 17.803], [2.823, 4.513, 19.507], [8.203, 7.77, 21.88], [5.483, 0.775, 22.075], [7.906, 3.171, 14.761], [8.248, 2.518, 23.834], [0.317, 8.353, 16.922], [0.558, 2.529, 23.894], [1.921, 9.394, 17.373], [8.252, 7.822, 19.607], [8.059, 2.275, 16.607], [5.64, 2.345, 18.542], [0.556, 9.532, 23.895], [6.955, 4.27, 23.461], [3.43, 7.725, 19.669], [9.252, 9.509, 20.237], [4.321, 0.765, 18.157], [4.325, 4.055, 18.045], [4.118, 5.932, 20.307], [8.203, 4.268, 21.876], [8.248, 9.515, 23.84], [5.482, 4.275, 22.071], [1.705, 7.78, 23.466], [0.233, 0.777, 22.078], [3.088, 0.898, 19.765], [2.953, 7.786, 21.879], [1.581, 3.597, 16.298], [4.386, 2.499, 20.213], [8.203, 0.767, 21.882], [5.482, 7.778, 22.073], [9.543, 3.523, 17.421], [0.797, 2.23, 17.577], [0.231, 7.78, 22.079], [4.367, 2.525, 22.361], [6.954, 7.77, 23.464], [8.448, 8.418, 15.333], [8.464, 3.429, 12.03], [1.703, 0.78, 23.469], [8.252, 6.014, 23.835], [9.618, 2.524, 22.363], [2.588, 6.128, 18.327], [5.806, 2.523, 23.889], [2.999, 9.531, 23.839], [6.42, 3.49, 16.882], [2.157, 2.628, 19.052], [9.248, 4.172, 19.43], [5.938, 9.736, 18.174], [9.467, 9.815, 16.597], [7.565, 2.845, 19.044], [9.381, 1.048, 17.833], [8.469, 0.835, 19.734], [2.954, 4.278, 21.875], [3.004, 6.03, 23.83], [3.001, 2.533, 23.837], [9.62, 6.024, 22.362], [0.684, 4.61, 19.032], [1.768, 6.428, 14.907], [9.101, 6.044, 20.216], [9.616, 9.527, 22.366], [6.952, 0.77, 23.466], [6.518, 0.557, 19.592], [5.81, 6.023, 23.885], [4.371, 6.026, 22.357], [6.335, 8.025, 19.286], [0.232, 4.274, 22.077], [9.747, 2.41, 20.255], [1.5, 0.431, 18.579], [1.708, 4.277, 23.464], [4.366, 9.527, 22.364], [5.805, 9.523, 23.892], [2.954, 0.784, 21.882], [8.962, 4.154, 13.696], [4.388, 6.574, 16.196], [6.75, 8.093, 12.897], [0.635, 9.212, 14.207], [3.033, 8.786, 15.561], [9.644, 5.446, 15.316], [0.141, 0.729, 13.777], [4.124, 9.591, 20.236], [0.897, 5.715, 16.977], [2.017, 7.987, 13.829], [8.724, 0.636, 15.196], [8.735, 6.579, 17.736], [6.724, 5.789, 15.787], [0.804, 0.554, 16.197], [8.326, 6.603, 15.94], [7.167, 9.707, 14.106], [2.245, 3.834, 14.136], [3.068, 9.7, 12.857], [6.62, 0.982, 17.079], [5.071, 4.786, 16.39], [4.273, 4.018, 15.001], [0.091, 3.221, 13.807], [8.134, 5.883, 13.276], [3.462, 7.02, 12.768]]}, "structure_after_r2SCAN": {"cell_angstrom": [10.5, 10.5, 29.0], "elements": "O O Si O O Si O O O O Si Si O Si O O Si Si Si O Si O O O Si Si O O O O Si Si O O O O Si O O O O O Si O Si Si O Si O O O O Si O O O O O O O O Si O Si Si Si O O Si O O O O O Hf O O O O O O Hf Hf Hf Hf O Hf Hf O O O O O O O Hf O Hf O O O O O O Hf O Hf Hf O O Hf O Hf O O O O O Hf Hf Hf O O Hf O O O Hf O O O Hf Hf O O Hf O O O O Hf Hf O O Nb O O O O O Dy O Dy Nb O O O O Nb Dy Dy O O Nb O O O O", "tags": "100111001101111001110010100101000110100000010100001100010110011111110101211221212111122111112222212112211222112221221111111122221112212212112222111111111111111111111111", "positions_angstrom": [[10.453, 5.598, 10.733], [4.109, 6.675, 7.234], [1.584, 4.051, 7.757], [8.815, 10.402, 12.288], [6.876, 6.176, 11.061], [1.09, 4.442, 10.667], [2.352, 7.379, 5.481], [8.678, 5.124, 7.374], [1.756, 1.268, 9.012], [8.733, 3.458, 9.433], [1.629, 8.667, 6.202], [7.651, 6.99, 12.226], [8.641, 9.314, 17.739], [1.966, 8.279, 9.381], [2.829, 1.883, 13.085], [1.655, 8.47, 7.828], [7.398, 9.168, 8.29], [4.827, 7.98, 15.875], [8.51, 0.194, 10.743], [6.222, 8.787, 15.743], [3.836, 0.393, 6.059], [2.869, 3.189, 7.289], [2.184, 4.911, 11.812], [0.127, 3.354, 7.593], [3.227, 6.183, 11.339], [7.943, 5.652, 6.01], [7.91, 9.407, 5.19], [0.49, 8.252, 10.047], [6.96, 10.434, 7.37], [2.677, 6.969, 10.026], [5.672, 6.67, 7.654], [6.789, 10.482, 5.75], [5.194, 10.15, 5.509], [3.008, 9.489, 9.596], [0.921, 7.325, 12.43], [5.534, 3.272, 6.416], [10.453, 7.207, 11.166], [0.074, 8.82, 5.714], [6.182, 8.06, 8.35], [6.534, 6.389, 6.323], [7.602, 4.289, 5.138], [2.514, 9.981, 5.807], [3.943, 3.288, 6.06], [3.798, 1.072, 10.61], [9.007, 8.393, 5.916], [2.972, 0.663, 12.006], [3.984, 0.674, 7.665], [2.973, 6.073, 6.228], [8.116, 2.613, 7.041], [3.692, 1.853, 5.305], [9.812, 0.741, 9.902], [1.879, 4.42, 9.288], [9.042, 3.619, 7.889], [3.614, 4.779, 5.406], [7.008, 1.477, 5.105], [4.444, 5.303, 10.835], [8.846, 6.849, 5.363], [0.55, 2.931, 10.823], [2.665, 9.001, 19.02], [8.65, 8.45, 7.515], [5.913, 5.393, 8.622], [3.224, 0.532, 9.139], [7.473, 1.448, 10.702], [7.753, 3.014, 10.633], [0.715, 1.412, 10.25], [5.906, 5.198, 10.236], [8.947, 7.59, 11.467], [6.311, 3.666, 10.473], [7.038, 2.917, 5.875], [7.796, 9.579, 9.792], [1.665, 5.462, 6.979], [1.334, 0.596, 11.515], [1.251, 5.81, 23.48], [4.53, 8.33, 17.461], [3.295, 4.387, 19.258], [8.892, 7.552, 21.472], [6.171, 0.556, 21.667], [8.236, 3.136, 14.564], [8.936, 2.3, 23.426], [1.006, 8.405, 16.887], [1.246, 2.31, 23.486], [2.572, 9.554, 17.069], [8.896, 7.655, 19.192], [8.474, 2.153, 16.348], [6.052, 2.078, 18.177], [1.244, 9.313, 23.487], [7.644, 4.051, 23.053], [4.049, 7.582, 19.356], [9.927, 9.3, 19.864], [4.657, 0.486, 17.751], [4.61, 3.95, 17.702], [4.775, 5.741, 19.886], [8.892, 4.049, 21.468], [8.936, 9.297, 23.432], [6.171, 4.056, 21.663], [2.394, 7.562, 23.058], [0.921, 0.558, 21.67], [3.492, 0.602, 19.427], [3.642, 7.567, 21.471], [1.983, 3.666, 16.098], [4.982, 2.208, 19.856], [8.892, 0.548, 21.474], [6.171, 7.559, 21.665], [9.867, 3.515, 17.116], [1.226, 2.34, 17.472], [0.919, 7.561, 21.671], [5.056, 2.307, 21.952], [7.642, 7.552, 23.056], [8.873, 8.422, 15.127], [8.507, 3.589, 11.934], [2.392, 0.561, 23.061], [8.941, 5.796, 23.426], [10.307, 2.306, 21.955], [2.787, 6.193, 18.362], [6.495, 2.304, 23.48], [3.687, 9.312, 23.431], [6.684, 3.236, 16.53], [2.714, 2.48, 18.93], [9.593, 3.944, 19.146], [6.42, 9.487, 17.894], [10.112, 9.747, 16.275], [7.968, 2.704, 18.666], [9.879, 1.0, 17.473], [9.016, 0.544, 19.307], [3.642, 4.059, 21.467], [3.692, 5.811, 23.422], [3.689, 2.314, 23.429], [10.309, 5.805, 21.954], [1.128, 4.255, 18.638], [2.023, 6.478, 14.834], [9.746, 5.865, 19.782], [10.305, 9.308, 21.958], [7.64, 0.551, 23.058], [7.048, 0.42, 19.184], [6.498, 5.805, 23.477], [5.059, 5.808, 21.949], [6.98, 7.746, 18.846], [0.921, 4.056, 21.669], [10.281, 2.183, 19.824], [1.816, 0.497, 18.225], [2.396, 4.059, 23.056], [5.054, 9.308, 21.956], [6.494, 9.304, 23.484], [3.642, 0.565, 21.474], [9.265, 4.164, 13.556], [4.739, 6.394, 15.782], [6.847, 8.169, 12.918], [0.81, 9.194, 14.319], [3.532, 8.732, 15.239], [10.043, 5.408, 15.022], [0.574, 0.805, 13.716], [5.015, 9.363, 19.836], [1.157, 5.747, 16.856], [2.175, 8.0, 13.758], [9.201, 0.644, 14.975], [9.438, 6.664, 17.296], [7.126, 5.703, 15.965], [1.354, 0.627, 15.857], [8.684, 6.579, 15.576], [7.49, 9.785, 14.098], [2.541, 3.89, 14.005], [3.054, 9.747, 12.738], [7.04, 0.756, 16.687], [5.416, 4.598, 16.085], [4.672, 3.941, 14.591], [0.365, 3.192, 13.596], [8.233, 5.978, 13.412], [3.551, 7.05, 12.623]]}, "notes_on_the_results": {"known_limit": "Where our DFT code holds a lanthanide's 4f shell in the core, it uses pslibrary's PAW files with an added f projector. That projector was set by agreement with VASP, so a repeat in VASP isn't wholly independent. "}, "run_times": ["melt and quench of 2 cells with the learned potential PET-MAD, 64 runs (168 atoms): 1,987 to 5,715 s each on 4 vCPUs (AMD EPYC, Intel Xeon).", "r²SCAN relaxation in our DFT code, 127 runs (168 atoms): 121 to 622 s each on 16 vCPUs (AMD EPYC, Intel Xeon).", "HSE06 single point in our DFT code, 4 runs (168 atoms): 424 to 1,151 s each on 16 vCPUs (AMD EPYC, Intel Xeon)."]}